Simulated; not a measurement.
{"fragment": "RuH2", "formula": "RuH2", "face": "CsCl-type RuSi(110)", "about": "Part of a network of reactions for the thermal atomic layer deposition of RuSi on itself. The slab was cut from the crystal at rev-vdW-DF2's lattice (a = 2.931 Å), and is 6.3 Å thick, with its lowest 50% of atoms held and Ru and Si outermost. In rev-vdW-DF2 it had the lowest surface energy of 8 endings of 5 low-index faces that aren't polar, each in its smallest cell, at chemical potentials midway between those of the film's equilibria with its two neighbouring solids. In rev-vdW-DF2's tests of this slab with Cl, CO and an adatom, a finer k-mesh than the energies' moved an energy of adsorption by up to 0.03 eV (1.5%), a wider cell (where the site was the same) by 0.02 eV (1.1%), and more held layers by 0.04 eV (2.2%), where the percentages are of those energies' mean size. The film is taken to be this form of the crystal, though it may grow in another, or be amorphous.", "method": "Plane-wave PAW DFT. rev-vdW-DF2 made the structures and vibrations, from starts that learned potentials proposed, and r²SCAN+rVV10, optB88-vdW and RPBE are single points on those structures. optB88-vdW is close kin to rev-vdW-DF2, so their agreement shows little, and RPBE has no dispersion, so it binds large fragments too weakly. A star marks what is adsorbed. Each fragment is alone in its cell on a clean face, where a film that grows is crowded and rough. Energies are electronic, with no zero-point energy unless they say so. The slab is Ru32Si32, with its lowest 32 atoms held, in a cell of 0.97 nm² by 22.5 Å, with a dipole correction. Its k-mesh is 2×2 shifted for structures and 3×3 for energies, which are extrapolated from a Gaussian smearing of 0.2 eV. Each energy had a search for lower electronic states. rev-vdW-DF2's also tested for a magnet, and the other methods have spin only where it found one. Free molecules and solids were relaxed in rev-vdW-DF2 too, in cells and meshes of their own, and each method has one cutoff for them and the slab. Atoms count as bonded within 1.22 times the sum of their covalent radii plus 0.1 Å, and hollows of different stacking aren't told apart. Wavenumbers are with the slab held still, so by the reduced mass the stretch of a bond to one of its atoms is too low, by up to about half where that atom is much the lighter.", "search": "The learned potential PET-MAD relaxed 32 starts, which were made by docking it at random sites. It then tried 16 changes to the lowest. Another learned potential relaxed 96 more starts. DFT relaxed 2 of the proposed structures.", "known_errors": ["Against 9 binding energies of H, O and small molecules on Ru, Rh and Ir, derived from measurements, the mean absolute error was 0.33 eV (29% of the mean size) in rev-vdW-DF2, 0.49 (43%) in r²SCAN+rVV10, 0.33 (29%) in optB88-vdW and 0.29 (25%) in RPBE. In rev-vdW-DF2, all of them were too strong. RPBE's error is mostly that of NH₃ and two alkanes, which it binds too weakly or not at all. In rev-vdW-DF2, 7 differences between them of over 0.2 eV (0.61 on average) were 25% off, and 100% had the right sign. So rev-vdW-DF2 missed our pass mark (0.2 eV and 25%, with differences under 50% off and 85% right in sign). Trends between faces are barely tested. No measured case had a halogen, a precursor or a large ligand, or was on Mo or a compound.", "In all 26 whole reactions that were checked against tabulated enthalpies (of metal halides, carbonyls and RuO₄), all four methods put the way from the gaseous precursor to the film too far uphill, by a mean 1.6 to 1.9 eV a molecule (47% to 57% of the mean size). Their spread doesn't show this error, and how it's shared among the steps is unknown.", "A random 75 early fragments were searched again, about three times as hard and from another seed. In rev-vdW-DF2 that found a state over 0.1 eV lower (3% of a mean formation energy) in 6 of them, by at most 0.8 eV. The larger ones among them had had about 50 to 65 starts on PET-MAD, where later ones have 112."], "first_starts_that_became_something_else_on_PET-MAD": {"RuH* + H*": 5}, "formation_energy_eV": {"reaction": "Ru(solid) + H2(g) → RuH2*", "rev-vdW-DF2": 0.76, "r²SCAN+rVV10": 0.59, "optB88-vdW": 0.76, "RPBE": 0.84, "range": "0.25 eV, 34% of their mean size (0.17 eV without RPBE)", "signs": "agree"}, "in_rev-vdW-DF2": {"bonded": "Ru to 2 Ru and 2 Si; H to 1 Ru (×2)", "bonds_to_the_slab_Å": {"Ru1–Si(s)": [2.26, 2.26], "Ru1–Ru(s)": [2.74, 2.75], "H2–Ru(s)": [1.79], "H3–Ru(s)": [1.79]}, "own_bonds_Å": {"Ru1–H2": 1.8, "Ru1–H3": 1.8}, "bader_charge_e": -0.99, "bader_charges_e": {"Ru1": -0.49, "H2": -0.25, "H3": -0.25}, "work_function_eV": {"clean": 5.14, "with_it": 4.94}, "d_band_centre_of_the_bonded_atoms_when_clean_eV": -1.33, "largest_move_of_a_slab_atom_Å": 0.18, "wavenumbers_cm-1": "90 132 208 419 423 1044 1111 1241 1343", "poses_and_their_eV_above_it_on_the_structures_mesh": [["Ru to 2 Ru and 2 Si; H to 1 Ru (×2)", 0.0], ["Ru to 2 Ru and 2 Si; H to 1 Ru", 0.4]], "structure_Å": "Ru1 0.00 0.00 1.56; H2 1.47 -1.04 1.66; H3 -1.47 1.04 1.66; Si(s) 0.95 1.34 0.01; Si(s) -0.95 -1.34 0.01; Ru(s) 1.79 -1.26 -0.09; Ru(s) -1.78 1.27 -0.09"}, "run_times": ["a search for a fragment's poses with the learned potential PET-MAD (67 atoms): 109 s on 16 vCPUs (Intel Xeon).", "relaxations with a learned potential, and not DFT (67 atoms): 9 s on one shared H100.", "rev-vdW-DF2 relaxation of a slab, 3 runs (64 to 67 atoms): 22 to 887 s each on 16 vCPUs (AMD EPYC, Intel Xeon).", "rev-vdW-DF2 single point on a slab, with a search for lower electronic states, 3 runs (64 to 67 atoms): 13 to 415 s each on 16 vCPUs (AMD EPYC, Intel Xeon).", "r²SCAN+rVV10 single point on a slab, with a search for lower electronic states, 2 runs (64 to 67 atoms): 57 to 78 s each on 16 vCPUs (AMD EPYC).", "optB88-vdW single point on a slab, with a search for lower electronic states, 2 runs (64 to 67 atoms): 25 s each on 16 vCPUs (AMD EPYC).", "RPBE single point on a slab, with a search for lower electronic states, 2 runs (64 to 67 atoms): 15 to 20 s each on 16 vCPUs (AMD EPYC).", "rev-vdW-DF2 force constants of an adsorbate by finite differences in the DFT code (67 atoms): 126 s on 16 vCPUs (AMD EPYC)."]}